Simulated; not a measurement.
{"formula": "La2RhCuAs2O2", "space_group": "P-4m2", "property": "optical response and colour of a metal", "method": {"name": "r²SCAN", "program": "dft", "known_error": "In our tests on 21 metals, its reflectance near 633 nm missed the measured one by 4 percentage points in the median, but by 19 to 28 in copper, TiN and AuAl₂, and in an earlier test by 38 in VN."}, "notes": ["The spectrum is that of independent particles, without local fields or spin–orbit coupling. The free electrons' damping isn't calculated, but taken as 0.1 eV. The transitions between bands are smeared by 0.1 eV, and their lifetimes, which would smooth peaks and dips, are left out.", "A reflectance is a flat surface's at normal incidence, and the colour is that of its mirror reflection in daylight. They and ε are means over polarisations. The film is free-standing and has that mean ε, and the sunlight is AM1.5G. The sphere is far smaller than the wavelength, and a value for a range is a mean over photon energy. The dip is the lowest clear local minimum from 390 to 750 nm, and its place is only rough.", "r²SCAN misplaces the f levels of La, so the transitions from or to them are unreliable.", "The lowest plasmon is taken as the first energy at which ε₁ rises through zero with an ε₂ under 2, or under 5 if that zero is sharp. The strongest peak of energy loss can lie far higher.", "The remaining notes are on the crystal's structure and ground state.", "r²SCAN binds monovalent Cu in oxides too weakly against divalent Cu and the metal, by about 0.1 eV for each Cu atom in our test against measurement. So it makes Cu₂O unstable against CuO and Cu, though the real one is stable."], "structure": {"cell": {"a": 4.149, "c": 8.467}, "sites": [["La", "2g", 0, 0.5, 0.3595], ["Rh", "1a", 0, 0, 0], ["Cu", "1b", 0.5, 0.5, 0], ["As", "2g", 0, 0.5, 0.851], ["O", "1c", 0.5, 0.5, 0.5], ["O", "1d", 0, 0, 0.5]], "relaxed_in": "r²SCAN", "starting_structure": "a calculated one from the Open Quantum Materials Database"}, "values": {"unscreened_plasma_energy_of_free_electrons_eV": 3.57, "least_unscreened_plasma_energy_over_polarisations_eV": 0.49, "polarisation_of_plasmon_and_onset": "across c", "lowest_plasmon_eV": 1.61, "interband_onset_eV": null, "width_of_clear_window_above_plasmon_eV": 0.0, "reflectance_percent": {"450 nm": 30, "550 nm": 30, "633 nm": 27, "650 nm": 26}, "permittivity_at_633_nm": {"ε1": 7.2, "ε2": 4.9}, "dip_in_reflectance": {"wavelength_nm": 730, "reflectance_percent": 21}, "interband_ε2": {"0.5 eV": 11, "0.75 eV": 4.7, "1 eV": 6.2, "1.25 eV": 3.8, "1.5 eV": 1.5, "2 eV": 5.1, "3 eV": 7.4, "5 eV": 6.7}, "colour_CIELAB": {"L*": 61, "a*": -4, "b*": -1, "C*": 4}, "sunlight_absorbed_by_an_opaque_piece_percent": 60, "daylight_through_a_10_nm_film_percent": 51, "width_of_hyperbolic_range_eV": 1.2, "absorption_of_a_small_sphere_in_water_um2_per_um3": {"400 to 700 nm": 13, "700 to 1350 nm": 14}, "mean_interband_ε2_from_800_to_2500_nm": 4.7}, "ground_state": {"method": "r²SCAN", "program": "dft", "energy_above_hull_meV_per_atom": 27, "magnetic_order": "none"}, "notes_on_the_results": {"notes": ["The free electrons' plasma energy is 3.57 eV (4.4 across c and 0.5 along c). The plasmon is given for light polarised across c, where the crystal conducts best. With the transitions between bands, the lowest plasmon lies at 1.61 eV, where that polarisation's ε₁ rises through zero and ε₂, with the free electrons' part, is 2.5. With such a loss a zero counts only if its width is under a fifth of its energy, and this one's width is 0.24 eV, which depends on the assumed damping. By axis, the lowest plasmons are: 1.61 eV across c and none under 8 eV (a zero at 6.61 eV is too damped) along c.", "Up to 8 eV, the mean ε₂ of the transitions between bands has local peaks of 8.3 at 2.4 eV, 7.7 at 3.0 eV and 7.1 at 6.2 eV. For light polarised across c, the ε₂ of the transitions between bands is already over 1 at 0.3 eV, the lowest energy that is looked at, so no onset is given. It is over 1 at the plasmon, so no clear window, in which it would stay under 1, opens there.", "At 633 nm, by axis, ε is 4.0 + 4.9i across c and 14 + 4.9i along c. Depending on the polarisation, it reflects 24% across c and 35% along c, a contrast of 11 points.", "Between 0.5 and 5 eV, a small sphere of it in water absorbs with its most prominent peak at 1.48 eV, where its cross-section for each volume is 42 μm² per μm³ and ε is −3.1 + 2.5i for the polarisation that absorbs most. The sphere's plasmon needs ε₁ near −3.5 and a small ε₂.", "From 0.3 eV, the lowest energy that is looked at, to 1.50 eV the crystal is hyperbolic: ε₁ is negative for one polarisation and positive for another, and in both larger in size than ε₂. The loss matters least at 0.64 eV, where ε is −46 + 15i across c and 9.2 + 1.3i along c. Its upper end is set by the negative ε₁, and just beyond it ε is −2.3 + 2.4i across c."]}, "run_times": {"this_property": ["r²SCAN single point with independent-particle optics (8 atoms, 432 k-points, 72 empty bands): 43 min on 4 vCPUs (AMD EPYC)."]}}